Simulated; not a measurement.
{"formula": "La2Pd3Ge4Si", "space_group": "P-4m2", "property": "Bader charges", "method": {"name": "r²SCAN, with Bader's analysis of the density", "program": "our DFT code", "known_error": "In our tests on over 100 crystals, our DFT code's and VASP's mean charges of an element differed by 0.01 e in the median, and by about 0.3 e at most, in perchlorates, where our DFT code's match a calculation with all the electrons."}, "notes": ["Sites are numbered by element in the order of the structure's list, and are given only where an element's atoms differ by 0.05 e or more.", "A Bader charge is not an oxidation state: in a salt it's usually smaller, and in an alloy it also counts how the atoms share the space.", "Our own script averages the atoms' charges, and gives any maximum of the density on a bond between two like atoms of a non-metal or metalloid to those atoms.", "Electrons between the atoms, as in an electride, count as an atom's unless the density has a maximum there."], "values": {"mean_charges_e": {"La": 1.58, "Pd": -0.8, "Ge": -0.14, "Si": -0.21}, "charges_of_unlike_sites_e": {"Pd1": -0.69, "Pd2": -0.85, "Ge1": -0.04, "Ge2": -0.03, "Ge3": -0.24}, "mean_basin_volumes_Å3": {"La": 21.8, "Pd": 20.3, "Ge": 18.0, "Si": 18.7}}, "structure": {"cell": {"a": 4.389, "c": 10.132}, "sites": [["La", "2g", 0, 0.5, 0.2523], ["Pd", "1a", 0, 0, 0], ["Pd", "2g", 0, 0.5, 0.624], ["Ge", "1c", 0.5, 0.5, 0.5], ["Ge", "1d", 0, 0, 0.5], ["Ge", "2g", 0, 0.5, 0.8676], ["Si", "1b", 0.5, 0.5, 0]], "relaxed_in": "r²SCAN", "starting_structure": "a calculated one from the Alexandria database"}, "ground_state": {"method": "r²SCAN", "program": "our DFT code", "energy_above_hull_meV_per_atom": 73, "magnetic_order": "none"}, "run_times": {"this_property": ["Our DFT code, r²SCAN single point with Bader charges (10 atoms, 432 k-points): 37 s on 4 vCPUs (AMD EPYC)."]}}